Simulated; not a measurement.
{"formula": "Cu6OF11", "space_group": "P1", "property": "Bader charges", "method": {"name": "r²SCAN, with Bader's analysis of the density", "program": "our DFT code", "known_error": "In our tests on over 100 crystals, our DFT code's and VASP's mean charges of an element differed by 0.01 e in the median, and by about 0.3 e at most, in perchlorates, where our DFT code's match a calculation with all the electrons."}, "notes": ["Sites are numbered by element in the order of the structure's list, and are given only where an element's atoms differ by 0.05 e or more.", "A Bader charge is not an oxidation state: in a salt it's usually smaller, and in an alloy it also counts how the atoms share the space.", "Our own script averages the atoms' charges, and gives any maximum of the density on a bond between two like atoms of a non-metal or metalloid to those atoms.", "The remaining notes are on the crystal's structure and ground state.", "r²SCAN can choose the wrong magnetic order, or give one to a crystal that really has none."], "caution": "The crystal's structure or ground state is in some doubt; see the notes after the results.", "structure": {"cell": {"a": 3.218, "b": 6.539, "c": 10.141, "alpha": 71.06, "beta": 84.96, "gamma": 84.87}, "sites": [["Cu", "1a", 0, 0, 0], ["Cu", "1a", 0.02, 0.3378, 0.329], ["Cu", "1a", 0.0201, 0.6614, 0.6825], ["Cu", "1a", 0.4889, 0.5051, 0.9881], ["Cu", "1a", 0.5131, 0.1687, 0.6657], ["Cu", "1a", 0.5297, 0.8339, 0.3385], ["O", "1a", 0.5074, 0.6123, 0.7985], ["F", "1a", 0.0341, 0.7054, 0.0031], ["F", "1a", 0.0576, 0.3751, 0.6683], ["F", "1a", 0.0697, 0.039, 0.3405], ["F", "1a", 0.4604, 0.0615, 0.864], ["F", "1a", 0.4696, 0.3986, 0.1882], ["F", "1a", 0.5162, 0.7308, 0.5372], ["F", "1a", 0.5484, 0.9385, 0.1396], ["F", "1a", 0.5635, 0.2774, 0.4672], ["F", "1a", 0.9469, 0.2978, 0.9908], ["F", "1a", 0.9736, 0.9658, 0.6632], ["F", "1a", 0.9863, 0.6307, 0.3294]], "relaxed_in": "r²SCAN", "starting_structure": "a calculated one from the Materials Project"}, "values": {"mean_charges_e": {"Cu": 1.45, "O": -0.9, "F": -0.71}, "charges_of_unlike_sites_e": {"Cu1": 1.44, "Cu2": 1.43, "Cu3": 1.51, "Cu4": 1.43, "Cu5": 1.43, "Cu6": 1.43}, "mean_basin_volumes_Å3": {"Cu": 8.8, "O": 12.5, "F": 12.3}}, "ground_state": {"method": "r²SCAN", "program": "our DFT code", "energy_above_hull_meV_per_atom": 40, "magnetic_order": "ferrimagnetic", "kind_of_order_is_decided_in_this_method": false}, "notes_on_the_results": {"notes": ["The remaining notes are on the crystal's structure and ground state.", "The magnetic order is undecided, since the lowest states are too close to rank with confidence.", "Without a U, the gap in r²SCAN of a compound with moments on an open d shell can be several times too narrow."]}, "run_times": {"this_property": ["Our DFT code, r²SCAN single point with Bader charges (18 atoms, 216 k-points, spin-polarised): 2.7 min on 16 vCPUs (AMD EPYC)."]}}